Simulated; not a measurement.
{"formula": "Cd4BeSe5", "space_group": "I-4", "property": "Seebeck coefficient against doping and temperature", "of": {"carriers": "holes"}, "method": {"name": "Boltzmann equation at a constant relaxation time, on HSE06's bands with spin–orbit coupling, as our own script fitted them to its levels and r²SCAN's", "program": "The DFT code and BoltzTraP2 26.3.1"}, "notes": ["BoltzTraP2 interpolated the bands from 152 k-points that symmetry leaves distinct, and misses further points near the edges by about 1 meV.", "Each mass is that of one parabolic band with as many holes and the same conductivity or Seebeck coefficient.", "The values without an axis are for grains of all orientations side by side.", "While one sign of carrier conducts, the coefficient depends on how the relaxation time changes with energy, and not on its length. The second set of values has scattering in proportion to the density of states, which in doped crystals missed measurements by more, nearly always falling short, and sometimes had the wrong sign.", "The highest power factor is sought among the dopings of 10¹⁷ to 10²¹ per cm³ that give the coefficient the carriers' own sign, and leave the Fermi level within 0.5 eV of the gap.", "Doping only moves the Fermi level in the static crystal's bands, which is crude at 10²¹ per cm³. Phonon drag and polarons are left out, and whether the crystal can be so doped or so heated isn't calculated.", "The remaining notes are on the crystal's structure and ground state.", "The gap in r²SCAN+rVV10 is typically 20 to 30% too narrow, by our tests."], "caution": "Some of these results are doubtful; see the notes after them.", "values": {"net_doping_per_cm3": [1e+18, 1e+19, 1e+20, 1e+21], "seebeck_coefficient_microvolt_per_K": {"300 K": [510, 315, 140, 46], "600 K": [612, 415, 226, 87], "900 K": [675, 477, 284, 121]}, "seebeck_coefficient_with_scattering_by_density_of_states_microvolt_per_K": {"300 K": [438, 248, 90, 14], "600 K": [541, 344, 160, 33], "900 K": [599, 402, 210, 55]}, "seebeck_coefficient_by_axis_microvolt_per_K": {"a": {"300 K": [510, 315, 141, 46], "600 K": [613, 416, 227, 88], "900 K": [676, 478, 284, 121]}, "c": {"300 K": [511, 315, 140, 44], "600 K": [611, 414, 225, 86], "900 K": [674, 476, 282, 120]}}, "conductivity_over_relaxation_time_1e18_per_ohm_m_s": {"300 K": [0.037, 0.37, 3.5, 28], "600 K": [0.033, 0.33, 3.2, 27], "900 K": [0.03, 0.3, 2.9, 25]}, "conductivity_over_relaxation_time_by_axis_1e18_per_ohm_m_s": {"a": {"300 K": [0.037, 0.37, 3.6, 29], "600 K": [0.034, 0.34, 3.3, 27], "900 K": [0.031, 0.31, 3.0, 25]}, "c": {"300 K": [0.036, 0.36, 3.4, 27], "600 K": [0.032, 0.32, 3.1, 25], "900 K": [0.029, 0.29, 2.8, 24]}}, "fermi_level_below_the_valence_band_top_eV": {"300 K": [-0.08, -0.02, 0.06, 0.26], "600 K": [-0.23, -0.11, 0.02, 0.24], "900 K": [-0.4, -0.22, -0.04, 0.22]}, "conductivity_mass_in_electron_masses": {"300 K": [0.77, 0.77, 0.8, 1.0], "600 K": [0.84, 0.84, 0.87, 1.1], "900 K": [0.94, 0.94, 0.96, 1.1]}, "seebeck_mass_in_electron_masses": {"300 K": [1.1, 1.1, 1.2, 1.5], "600 K": [1.3, 1.3, 1.3, 1.5], "900 K": [1.4, 1.4, 1.4, 1.5]}, "highest_power_factor_over_relaxation_time_1e10_W_per_m_K2_s": {"300 K": 7.0, "600 K": 21, "900 K": 37}, "doping_at_that_power_factor_per_cm3": {"300 K": 1e+20, "600 K": 5e+20, "900 K": 7e+20}, "seebeck_coefficient_at_that_power_factor_microvolt_per_K": {"300 K": 126, "600 K": 118, "900 K": 142}, "gap_of_these_bands_eV": 1.84}, "structure": {"cell": {"a": 9.291, "c": 5.929}, "sites": [["Cd", "8g", 0.1036, 0.2903, 0.4995], ["Be", "2a", 0, 0, 0], ["Se", "2c", 0, 0.5, 0.25], ["Se", "8g", 0.085, 0.8198, 0.7844]], "relaxed_in": "r²SCAN+rVV10", "starting_structure": "a calculated one, made by putting other elements into a structure from the Materials Project or the Crystallography Open Database and relaxing it with the learned potential PET-OMat"}, "ground_state": {"method": "r²SCAN+rVV10", "program": "dft", "energy_above_hull_meV_per_atom": 15, "magnetic_order": "none"}, "notes_on_the_results": {"notes": ["The bands are r²SCAN's, corrected by a fit to HSE06's own levels at 36 k-points. Near the edges the fit misses a point that is left out of it by about 1 meV, on average.", "The bands have a gap of 1.84 eV, against a gap of 1.41 eV in r²SCAN with spin–orbit coupling.", "Within 0.3 eV of their top, the valence bands have maxima at Γ (one valley) and at Γ (one valley, 0.01 eV lower)."], "on_the_method": {"known_error": "In our only tests with gaps over 1 eV in r²SCAN, on three oxides and TiCoSb, whose gaps reach 2.2 eV, it fell short of all 14 measured coefficients, typically by a third."}}, "run_times": {"this_property": ["r²SCAN single point, 2 runs (10 atoms): 8 s (32 k-points) and 23 s (160 k-points) on 4 vCPUs (AMD EPYC).", "r²SCAN single point with band energies, 2 runs (10 atoms, 32 k-points): 9 s (bands at 3 k-points) and 19 s (bands at 42 k-points) on 4 vCPUs (AMD EPYC).", "r²SCAN+SOC single point with band energies, 4 runs (10 atoms, 32 k-points): from 22 s (bands at 28 k-points) to 44 s (bands at 63 k-points) on 16 vCPUs (AMD EPYC), summing to 2.2 min.", "r²SCAN+SOC single point with band energies, 2 runs (10 atoms, 32 k-points): 35 s (bands at 4 k-points) and 37 s (bands at 6 k-points) on 4 vCPUs (AMD EPYC).", "Gaussian-process model of a hybrid's correction to the bands, 3 runs: 1 s each on 4 vCPUs (AMD EPYC), summing to 3 s.", "HSE06+SOC single point with band energies, 4 runs (10 atoms, 3×3×3 k-mesh, light settings): from 2.2 min (bands at 6 k-points) to 2.5 min (bands at 9 k-points) on 32 vCPUs (AMD EPYC), summing to 9.1 min.", "BoltzTraP2, band interpolation and Boltzmann transport (10 atoms, 10 bands, 152 irreducible k-points): 8 s on 4 vCPUs (AMD EPYC).", "BoltzTraP2, band interpolation and search for valleys (10 atoms, 10 bands, 152 irreducible k-points): 5 s on 4 vCPUs (AMD EPYC).", "Together these used 5.6 vCPU-hours."]}}